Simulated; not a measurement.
{"formula": "Co2PtSe4", "space_group": "Fd-3m", "property": "optical response and colour of a metal", "method": {"name": "r²SCAN", "program": "dft", "known_error": "In our tests on 21 metals, its reflectance near 633 nm missed the measured one by 4 percentage points in the median, but by 19 to 28 in copper, TiN and AuAl₂, and in an earlier test by 38 in VN."}, "notes": ["The spectrum is that of independent particles, without local fields or spin–orbit coupling. The free electrons' damping isn't calculated, but taken as 0.1 eV. The transitions between bands are smeared by 0.1 eV, and their lifetimes, which would smooth peaks and dips, are left out.", "A reflectance is a flat surface's at normal incidence, and the colour is that of its mirror reflection in daylight. They and ε are means over polarisations. The film is free-standing and has that mean ε, and the sunlight is AM1.5G. The sphere is far smaller than the wavelength, and a value for a range is a mean over photon energy.", "The lowest plasmon is taken as the first energy at which ε₁ rises through zero with an ε₂ under 2, or under 5 if that zero is sharp. The strongest peak of energy loss can lie far higher."], "structure": {"origin_choice": 2, "cell": {"a": 10.036}, "sites": [["Co", "16c", 0, 0, 0], ["Pt", "8b", 0.375, 0.375, 0.375], ["Se", "32e", 0.2359, 0.2359, 0.2359]], "relaxed_in": "r²SCAN", "starting_structure": "a guess, made by putting other elements into a known structure and scaling its cell"}, "values": {"unscreened_plasma_energy_of_free_electrons_eV": 2.96, "lowest_plasmon_eV": 5.06, "interband_onset_eV": null, "reflectance_percent": {"450 nm": 47, "550 nm": 52, "633 nm": 50, "650 nm": 50}, "permittivity_at_633_nm": {"ε1": 4.2, "ε2": 19}, "interband_ε2": {"0.5 eV": 48, "0.75 eV": 26, "1 eV": 11, "1.25 eV": 19, "1.5 eV": 18, "2 eV": 19, "3 eV": 11, "5 eV": 3.1}, "colour_CIELAB": {"L*": 77, "a*": -3, "b*": 4, "C*": 5}, "sunlight_absorbed_by_an_opaque_piece_percent": 49, "daylight_through_a_10_nm_film_percent": 24, "absorption_of_a_small_sphere_in_water_um2_per_um3": {"400 to 700 nm": 17, "700 to 1350 nm": 6.3}, "mean_interband_ε2_from_800_to_2500_nm": 22}, "ground_state": {"method": "r²SCAN", "program": "dft", "energy_above_hull_meV_per_atom": 61, "magnetic_order": "none"}, "notes_on_the_results": {"notes": ["The mean ε₁ first rises through zero at 0.98 eV, but with an ε₂ of 12 that is too damped to count as a plasmon. The lowest zero that is sharp, or has little loss, is the plasmon at 5.06 eV.", "Up to 8 eV, the mean ε₂ of the transitions between bands has local peaks of 20 at 1.8 eV and 6.0 at 5.8 eV. It is already over 1 at 0.3 eV, the lowest energy that is looked at, so no onset is given. A clear window, in which it stays under 1 just above the plasmon, is looked for only where the plasmon lies under 5 eV.", "Between 0.5 and 5 eV, a small sphere of it in water absorbs with its most prominent peak at 4.84 eV, where its cross-section for each volume is 114 μm² per μm³ and ε is −1.8 + 3.8i. The sphere's plasmon needs ε₁ near −3.5 and a small ε₂."]}, "run_times": {"this_property": ["r²SCAN single point with independent-particle optics (14 atoms, 6×6×6 k-mesh, 222 bands, k·p interpolation between the k-points): 2.4 min on 4 vCPUs (Intel Xeon)."]}}